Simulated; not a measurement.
{"formula": "WCr2B4", "space_group": "Immm", "property": "plasma frequency and Fermi velocity", "method": {"name": "r²SCAN", "program": "The DFT code and BoltzTraP2 26.3.1", "known_error": "In our tests on 28 metals, its plasma frequencies missed the measured ones by 13% in the median and were mostly too high, most of all in the magnets Fe and FeSn, at 1.7 and 2.6 times the measured."}, "notes": ["BoltzTraP2 interpolated the bands from 1217 irreducible k-points. The sums over the Fermi surface are at 300 K, without spin–orbit coupling, averaged over magnetic domains. The plasma frequency is Drude's, unscreened. All electrons are taken to have one mean free path λ, which isn't calculated. Correlations that make electrons heavier are left out.", "These are the figures of the magnetic order that is given, and can change much with that order.", "The remaining notes are on the crystal's structure and ground state.", "r²SCAN puts the magnetic metals Cr, Fe and Co too low in energy beside many of their compounds, so one that has been made can seem unstable, most of all where that element is among its competing phases.", "r²SCAN can give a metal moments that are too large, or that the real one lacks, and can choose the wrong order."], "structure": {"cell": {"a": 2.975, "b": 3.15, "c": 13.035}, "sites": [["W", "2a", 0, 0, 0], ["Cr", "4j", 0.5, 0, 0.1856], ["B", "4i", 0, 0, 0.4292], ["B", "4j", 0.5, 0, 0.3555]], "relaxed_in": "r²SCAN", "starting_structure": "a calculated one from the Alexandria database"}, "values": {"plasma_frequency_eV": 2.68, "rms_fermi_velocity_1e5_m_per_s": 2.9, "resistivity_times_mean_free_path_1e-16_ohm_m2": 21.2, "lowest_plasma_frequency_eV": 2.64, "highest_plasma_frequency_eV": 2.74, "resistivity_times_mean_free_path_along_best_axis_1e-16_ohm_m2": 20.8, "resistivity_times_mean_free_path_along_worst_axis_1e-16_ohm_m2": 21.7}, "ground_state": {"method": "r²SCAN", "program": "dft", "energy_above_hull_meV_per_atom": 41, "magnetic_order": "antiferromagnetic"}, "notes_on_the_results": {"notes": ["The plasma frequency is 2.74 eV along b, 2.66 along a and 2.64 along c, with a root mean square of 2.68. On their own k-mesh, these sums have 0.29 states per eV and atom at the Fermi level.", "The resistivity times λ is 20.8 × 10⁻¹⁶ Ω m² along b, 21.2 along a and 21.7 along c, with a harmonic mean of 21.2."]}, "run_times": {"this_property": ["r²SCAN single point with band energies, 6 runs (14 atoms, 800 k-points, spin-polarised): from 17 s (bands at 176 k-points) to 31 s (bands at 608 k-points) on 16 vCPUs (AMD EPYC), summing to 2.6 min.", "BoltzTraP2, band interpolation and Boltzmann transport, 3 runs (14 atoms, 12 bands): from 6 s (176 irreducible k-points) to 9 s (1,217 irreducible k-points) on 4 vCPUs (Intel Xeon), summing to 23 s.", "Together these used 43 vCPU-minutes."]}}